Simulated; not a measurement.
{"subject": "Diffusion of one Al adatom on two layers of pseudomorphic Al on Ru(0001)", "series": ["Adatoms on two layers of pseudomorphic Al on Ru(0001), in which the adatom changes", "Al adatoms on Ru(0001), with a pseudomorphic cap beneath them, in which the cap changes"], "substrate": "The cell has Al₃₂Ru₄₈ and one adatom, in 10.79 × 10.79 Å at 60°, and is 24.0 Å high. It was cut from the hcp crystal (a = 2.697 Å in r²SCAN+rVV10, and r²SCAN+rVV10's c/a of 1.577), with close-packed rows along x, and its lowest 32 atoms are held. The added element's arrangement is a chosen model, begun on the sites that continue the metal's own stacking, and wasn't compared with others, such as mixed, clustered or misfitted ones. The clean slab was relaxed in each semilocal method, also from one random shake, which found nothing lower by over 0.02 eV. No other reconstruction was tried, whatever the real face does.", "method": {"r²SCAN+rVV10": "Plane-wave PAW in the DFT code, with a cutoff of 450 eV (the middle of a smooth one), 3 × 3 k-points centred on Γ, Gaussian smearing of 0.15 eV extrapolated to zero, and a dipole correction. Sites and saddles were run without spin, unless a test of each found a lower magnetic state. Each site and saddle is converged to 0.03 eV/Å on DFT's own forces, and each saddle's DFT curvature along its path is negative or nearly zero, unless a doubt says otherwise. Forces had an SCF tolerance of 1e-6 eV an atom, which is looser than the default. Each energy had the default, and the program's search for lower electronic states.", "PBEsol": "Converged in the same way at its own lattice constant (-0.2%), with a cutoff of 420 eV. Its points began at r²SCAN+rVV10's, and it had no search of its own for other sites or paths.", "RPBE": "Converged in the same way at its own lattice constant (+1.4%), with a cutoff of 420 eV. Its points began at r²SCAN+rVV10's, and it had no search of its own for other sites or paths.", "search": "The learned potential PET-MAD-S v1.6.0 and then PET-OMat-S v1.0.0, corrected to this case's 15 r²SCAN+rVV10 points, proposed the structures. From 6 unlike places it found 1 site and traced 1 path between sites, and 1 exchange with one surface atom, of which DFT followed the lowest if it came within about 0.6 eV of the hops. Every energy here is DFT's, but which sites a saddle joins, and the stability of each point in other directions, rest on that corrected potential. An exchange that DFT didn't follow can still end far below the adatom's lowest site.", "left_out": "The energies have no zero-point or thermal part, and no spin–orbit coupling. The cell is neutral, and the surface has no defects but those named."}, "known_errors": ["No measurement on a strained, capped, alloyed or partly covered metal was compared. Against 87 measured barriers on flat faces, mostly of metals, r²SCAN+rVV10's median error is 26% (0.08 eV), more often too high than too low, which misses our mark of 20%. Between cases that share an adatom or a substrate and differ by over 0.1 eV, it has the right order in 169 of 186 pairs, with a mean error of 47% of the mean difference. The measurements have errors too, and those of different laboratories sometimes differ severalfold. On the 67 that all three have, the median errors are 25% in r²SCAN+rVV10, 26% in PBEsol and 19% in RPBE.", "Against 26 measured adsorption energies of metal atoms, nearly all on metals, r²SCAN+rVV10's median error is 26% (0.53 eV; always guessing the measured median gives 15%), and it binds too strongly in 21. That misses our mark of 10%.", "A harder search from other starts, begun on another potential, was made for 24 random cases of this sort. It changed none of 31 barriers by over 0.03 eV, and 2 more had a value in only one of the searches. Rearranged structures are only met by chance, and it met one over 0.1 eV below the usual search's lowest in 1 of those cases. In one its lowest site was 1.6 eV (20%) higher.", "In 15 random cases on flat metals, two more layers with a finer k-mesh and more vacuum changed barriers by a mean of 0.01 eV (2% of their mean size) and at most 0.03 eV, and adsorption energies by a mean of 0.04 eV (1% or less of their mean size) and at most 0.14 eV. In 1 case the larger cell gave no barrier. In one more the two cells' lowest sites were unlike structures, 2.8 eV apart.", "In 11 random cases on flat metals, a wider cell changed barriers by a mean of 0.01 eV (3% of their mean size) and at most 0.07 eV, and adsorption energies by a mean of 0.04 eV (1% of their mean size) and at most 0.11 eV. In one more the two cells' lowest sites were unlike structures, 1.1 eV apart."], "meanings": "An adsorption energy is from the clean slab and the free atom, and is negative where the atom binds. A barrier for hopping is the highest saddle on the lowest route that was found from the adatom's lowest site to a copy of it, less that site's energy. A structure counts as rearranged, and not as a site, if an atom of the slab has left its place, or if the adatom lies over 2 Å below where it would touch the slab from above (by covalent radii).", "doubts": ["Some of these results are doubtful; see the notes after them."], "energies_eV": {"barrier for hopping, in the easiest direction": {"r²SCAN+rVV10": 0.097, "PBEsol": 0.077, "RPBE": 0.079}, "adsorption energy": {"r²SCAN+rVV10": -2.717, "PBEsol": -2.799, "RPBE": -2.288}}, "not_found": ["The adsorption energy in the rearranged structure isn't given in r²SCAN+rVV10, as the whole top layer has slid in that structure, to a stacking that is about 2 eV lower with no adatom."], "agreement_between_methods": ["The barrier for hopping spans 0.020 eV among these 3 methods, or 24% of their mean size.", "The adsorption energy spans 0.511 eV among these 3 methods, or 20% of their mean size.", "They agree on the sign of each energy that more than one of them gives."], "rates_per_second": {"about": "At 25, 100, 250 and 400 °C, for crossing one copy of that saddle from the site that its barrier counts from, by transition-state theory with no tunnelling or recrossing. Every method takes r²SCAN+rVV10's prefactors, which treat the adatom alone, on a held slab, as a quantum harmonic oscillator. The prefactors haven't been checked against measurements, and an error of 0.1 eV in a barrier changes a rate 49-fold at 25 °C and 5.6-fold at 400 °C.", "hopping, in the easiest direction": {"prefactor": "3.7e12, 3.7e12, 3.7e12, 3.7e12 (from vibrations of 3.2, 3.3 and 6.9 THz at the site, and 2.9 and 6.8 THz across the saddle)", "note": "The barrier is under 3 kT from 25 °C in PBEsol, and from 100 °C in RPBE, and from 250 °C in r²SCAN+rVV10. The motion is then no longer by separate hops, and the rate is only a scale.", "r²SCAN+rVV10": "8.5e10, 1.8e11, 4.3e11, 6.9e11", "PBEsol": "1.9e11, 3.4e11, 6.7e11, 9.8e11", "RPBE": "1.7e11, 3.2e11, 6.4e11, 9.4e11", "fastest_over_slowest": "2.2, 1.9, 1.6, 1.4"}}, "routes_in_r²SCAN+rVV10": {"barrier for hopping, in the easiest direction": "Routes of this height span the whole plane. On the corrected potential one of them has 1 move, of 2.7 Å, and advances by (2.7, 0.0) Å."}, "sites_and_saddles_in_r²SCAN+rVV10": {"lowest site": {"place": "an hcp hollow (above an atom of the second layer)", "nearest_neighbours_A": "3 Al at 2.71", "height_over_the_clean_slab's_outermost_atom_A": 2.17, "most_displaced_atom_of_the_slab": "Al, by 0.05 Å", "adatom's_Hirshfeld_moment_muB": 0.0, "change_in_the_work_function_eV": 0.2, "atoms_around_the_adatom_A": "Al 0.00 0.00 0.00; Al 1.36 0.79 -2.21; Al -0.02 -1.59 -2.20; Al -1.38 0.78 -2.20; Al 2.69 -1.56 -2.12; Al -0.01 3.11 -2.12; Al -2.72 -1.57 -2.12"}, "saddle of the hop": {"energy_over_the_lowest_site_eV": 0.097, "place": "an fcc hollow (above no atom of the second layer)", "nearest_neighbours_A": "1 Al at 2.70, 2 Al at 2.75", "height_over_the_clean_slab's_outermost_atom_A": 2.2, "most_displaced_atom_of_the_slab": "Al, by 0.08 Å", "adatom's_Hirshfeld_moment_muB": 0.0, "change_in_the_work_function_eV": 0.22, "adatom's_rough_share_of_the_motion_along_the_path": 0.82, "atoms_around_the_adatom_A": "Al 0.00 0.00 0.00; Al 0.00 1.46 -2.27; Al 1.35 -0.92 -2.21; Al -1.36 -0.92 -2.20; Al 2.69 1.42 -2.14; Al -2.70 1.42 -2.14; Al 0.00 -3.26 -2.17"}}, "clean_surface": {"work_function_eV": {"r²SCAN+rVV10": 4.02, "PBEsol": 3.97, "RPBE": 3.86}}, "free_atom": {"moment_muB": {"r²SCAN+rVV10": 1.0, "PBEsol": 1.0, "RPBE": 1.0}}, "notes_on_the_results": {"doubts": ["The search met a structure in which the whole top layer has slid to another stacking, and which is 2.02 eV lower in r²SCAN+rVV10. "]}, "run_times": ["r²SCAN+rVV10 relaxation of a bulk metal in the DFT code (2 atoms): 12 s on 8 vCPUs (AMD EPYC).", "r²SCAN+rVV10 relaxation of a clean slab (80 atoms): 360 s on 16 vCPUs (AMD EPYC).", "search for sites and paths on the learned potential PET-MAD-S v1.6.0 (81 atoms): 463 s on 8 vCPUs (AMD EPYC).", "r²SCAN+rVV10 single points that steer the search in the DFT code, 3 runs (81 atoms): 78 to 170 s each on 16 vCPUs (AMD EPYC, Intel Xeon, Intel Xeon Platinum 8259CL).", "search for sites and paths on the learned potential PET-OMat-S v1.0.0, corrected to the DFT points so far, 3 runs (81 atoms): 126 to 304 s each on 8 vCPUs (AMD EPYC).", "r²SCAN+rVV10 points that settle a minimum, and its search for lower states, in the DFT code, 2 runs (81 atoms): 453 to 649 s each on 16 vCPUs (AMD EPYC, Intel Xeon).", "r²SCAN+rVV10 points that settle a saddle, and its search for lower states, in the DFT code (81 atoms): 994 s on 16 vCPUs (Intel Xeon).", "r²SCAN+rVV10 single point of a clean slab, with the search for lower states, in the DFT code (80 atoms): 517 s on 16 vCPUs (AMD EPYC).", "r²SCAN+rVV10 states of a free atom in the DFT code (1 atoms): 222 s on 8 vCPUs (AMD EPYC).", "r²SCAN+rVV10 single points for the adatom's vibrations in the DFT code, 2 runs (81 atoms): 158 to 173 s each on 16 vCPUs (AMD EPYC, Intel Xeon).", "PBEsol relaxation of a bulk metal in the DFT code (2 atoms): 8 s on 8 vCPUs (AMD EPYC).", "PBEsol relaxation of a clean slab, 2 runs (80 atoms): 20 to 156 s each on 16 vCPUs (AMD EPYC).", "PBEsol single point of a clean slab, with the search for lower states, in the DFT code (80 atoms): 329 s on 16 vCPUs (AMD EPYC).", "PBEsol states of a free atom in the DFT code (1 atoms): 65 s on 8 vCPUs (AMD EPYC).", "PBEsol points that settle a minimum, and its search for lower states, in the DFT code (81 atoms): 416 s on 16 vCPUs (AMD EPYC 9755).", "PBEsol points that settle a saddle, and its search for lower states, in the DFT code (81 atoms): 221 s on 16 vCPUs (AMD EPYC).", "RPBE relaxation of a bulk metal in the DFT code (2 atoms): 8 s on 8 vCPUs (AMD EPYC).", "RPBE relaxation of a clean slab, 2 runs (80 atoms): 16 to 174 s each on 16 vCPUs (AMD EPYC).", "RPBE single point of a clean slab, with the search for lower states, in the DFT code (80 atoms): 326 s on 16 vCPUs (AMD EPYC).", "RPBE states of a free atom in the DFT code (1 atoms): 41 s on 8 vCPUs (AMD EPYC).", "RPBE points that settle a minimum, and its search for lower states, in the DFT code (81 atoms): 188 s on 16 vCPUs (Intel Xeon).", "RPBE points that settle a saddle, and its search for lower states, in the DFT code (81 atoms): 208 s on 16 vCPUs (AMD EPYC)."]}